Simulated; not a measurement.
{"material": "amorphous SiO₂/largely crystalline HfO₂ with an oxide layer of 50% Ag and 50% Ge", "family": "dipole layers between amorphous silica and largely crystalline hafnia", "design": {"dopant": "Ag", "codopant": "Ge", "share": 50}, "added_cations_1e14_per_cm2": {"Ag": 3.63, "Ge": 3.63}, "method": "Learned potentials made this structure. NEP89 quenched the two films, and PET-MAD relaxed them, and then, with every mass set to 25 u, melted the middle of the stack at 5000 K, held it at 3200 K for 4.5 ps, cooled it to 1400 K in 9 ps and then to 100 K, and relaxed it. r²SCAN at 500 eV (PAW, Γ point, dipole correction) then relaxed it for up to 12 steps, towards 0.12 eV/Å. Atoms tagged 0 stayed where the potentials put them, and those tagged 2 moved as one body. The undoped stacks' and crystalline oxides' values were calculated beforehand in the DFT code, with the same PAW files. A threshold shift is the vacuum step of a blank, which is the same stack with a layer of HfO₂, less this stack's.", "check_against_measurements": "This method missed its check: for six elements, differences between mean shifts were 0.32 V off, where 0.25 was allowed and predicting no change gives 0.44. That supports a large change's direction, and not its size. The other quantities are unchecked. No measured shift was compared for Ag. No measured shift was compared for Ge.", "limits": "There is no silicon channel, gate metal or fixed charge, and the layer was put at the interface by hand. The potentials have no explicit long-range electrostatics. PET-MAD's energies favour large dipoles more than r²SCAN's do, so it probably exaggerates differences between layers. The slab's free faces can set its gap. The melt's height is fixed by an assumed volume for each oxide, which the added thickness mostly repeats.", "note": "This is one small glass. Its step scatters from glass to glass by 0.6 to 1.2 V, depending on the layer, so only the mean of many is a prediction. A state's shares are as the DFT code divides it among the atoms, and another division would give other shares.", "zero_of_the_shifts": "The blank only adds HfO₂ to HfO₂, which should shift nothing, yet its vacuum step lies 0.26 ± 0.05 V from that of the stack with no layer, for an unknown cause. So the zero of these shifts is unsure by about that much, and those from the blank were mostly more negative than the measured ones.", "threshold_shift_of_all_cells_V": {"mean": -0.768, "standard_error": 0.079, "cells": 123, "mean_from_the_stack_with_no_layer": -0.512}, "r2SCAN": {"vacuum_step_hafnia_less_silica_eV": -1.759, "slab_gap_eV": 2.656, "highest_filled_state_shares": {"O": 0.34, "Si": 0.01, "Hf": 0.02, "Ge": 0.0, "Ag": 0.63}, "lowest_empty_state_shares": {"O": 0.5, "Si": 0.01, "Hf": 0.14, "Ge": 0.14, "Ag": 0.21}, "threshold_shift_V": 0.809, "largest_force_left_eV_per_angstrom": 0.117, "dopants": {"Ag": {"effective_coordination_number": 2.28, "oxygen_bond_angstrom": 2.192, "share_of_its_oxygens_on_Si": 0.29, "share_of_its_oxygens_on_Hf": 0.71}, "Ge": {"effective_coordination_number": 4.48, "oxygen_bond_angstrom": 1.808, "share_of_its_oxygens_on_Si": 0.12, "share_of_its_oxygens_on_Hf": 0.82}}, "Si_O_Si_bridges": 46, "oxygens_on_one_Si": 4, "O_O_bonds": 0}, "structure_from_the_learned_potentials": {"cell_angstrom": [10.5, 10.5, 29.0], "elements": "O O O O Si O O Si O O O Si O O Si O O Si O O O O O O O O O O Si O Si O Si O O Si O Si O O O O Si O Si O O Si O O Si Si Si O O Si O O O O O Si Si O Si Si O Si Si Si O O O O O O O O O O Hf Hf Hf Hf Hf O Hf O O Hf Hf O O O O O O O O Hf O O O Hf Hf O Hf O O Hf Hf O Hf O O Hf O O O O O O Hf O O Hf Hf Hf O O Hf Hf Hf O Hf O O O O O O O O O Ge O Ge O O Ge O O O O Ag Ge Ag Ag O O Ag O", "tags": "010000101011000010001100101101100111011101101010101010001111111000110110212121212221211122121222221122121221111222212111122112112111222211111221111111111111111111", "positions_angstrom": [[1.927, 1.31, 7.741], [8.436, 8.132, 12.42], [3.949, 4.829, 5.97], [0.362, 1.265, 5.62], [1.901, 1.433, 6.108], [4.692, 8.739, 5.486], [6.656, 6.274, 12.389], [2.369, 4.428, 6.1], [0.925, 1.425, 12.36], [0.579, 6.617, 7.544], [0.511, 2.752, 17.729], [5.513, 5.394, 11.657], [9.398, 4.539, 7.321], [5.057, 4.369, 8.17], [8.849, 8.543, 6.165], [2.846, 0.21, 5.594], [0.92, 9.306, 12.046], [0.757, 1.27, 8.857], [10.086, 7.746, 5.444], [2.122, 8.178, 5.965], [0.458, 10.401, 14.516], [1.173, 6.431, 11.878], [7.41, 8.107, 5.532], [7.438, 3.297, 8.546], [5.254, 2.661, 10.072], [5.612, 6.641, 6.779], [4.917, 7.852, 9.533], [2.478, 8.146, 10.235], [5.364, 5.053, 6.74], [9.128, 5.605, 11.824], [4.458, 2.694, 11.485], [6.166, 9.104, 7.604], [8.04, 3.655, 7.069], [2.874, 2.943, 11.334], [0.13, 5.143, 9.666], [8.929, 8.32, 9.38], [9.86, 1.13, 8.053], [1.226, 0.005, 13.092], [4.697, 1.214, 12.07], [0.734, 2.472, 9.904], [2.357, 2.89, 5.546], [8.559, 9.686, 10.264], [8.031, 6.767, 11.646], [6.804, 4.389, 6.258], [1.29, 2.647, 11.417], [1.598, 4.3, 7.555], [4.326, 8.999, 11.836], [5.981, 8.136, 6.296], [6.651, 10.064, 11.964], [1.528, 5.65, 5.345], [5.185, 10.314, 11.411], [9.491, 1.085, 6.466], [6.068, 3.787, 9.267], [8.904, 10.156, 6.014], [3.611, 9.394, 7.792], [0.962, 7.053, 6.026], [5.602, 3.659, 16.971], [10.457, 8.061, 9.835], [7.982, 7.166, 10.05], [1.102, 10.41, 9.694], [6.316, 4.989, 10.307], [8.195, 9.659, 11.887], [3.926, 7.785, 10.822], [8.875, 8.168, 7.74], [4.966, 9.235, 8.683], [0.256, 5.11, 8.059], [4.183, 6.321, 11.481], [0.162, 5.388, 11.285], [3.306, 9.262, 6.192], [1.12, 8.98, 10.47], [5.14, 10.418, 9.772], [8.444, 2.309, 6.246], [2.57, 6.576, 23.593], [2.062, 2.071, 15.656], [2.565, 1.327, 23.596], [4.638, 8.133, 17.833], [6.067, 9.016, 23.652], [7.386, 0.556, 15.181], [4.314, 1.366, 21.642], [7.705, 8.173, 17.946], [9.568, 5.205, 22.122], [4.318, 2.62, 23.226], [0.819, 7.868, 23.223], [9.58, 4.253, 18.019], [7.816, 7.869, 23.223], [6.056, 2.736, 19.579], [0.734, 6.892, 19.502], [9.625, 0.182, 19.874], [7.817, 1.369, 21.641], [0.818, 2.618, 23.224], [0.721, 1.451, 19.43], [2.568, 9.017, 23.655], [1.03, 5.249, 18.195], [0.819, 4.09, 21.835], [0.814, 1.368, 21.64], [2.568, 3.768, 23.653], [9.566, 6.573, 23.594], [7.815, 6.619, 21.639], [0.616, 7.975, 17.657], [3.406, 0.726, 15.185], [6.066, 6.575, 23.593], [9.568, 3.764, 23.647], [2.557, 7.812, 19.29], [2.57, 10.455, 22.127], [9.499, 9.303, 17.912], [6.067, 1.326, 23.596], [6.067, 5.205, 22.122], [6.01, 0.169, 20.027], [9.572, 5.499, 19.875], [7.839, 6.842, 19.525], [4.339, 1.449, 19.5], [7.817, 9.342, 21.836], [6.068, 10.455, 22.126], [9.568, 9.013, 23.647], [6.068, 3.767, 23.65], [7.948, 1.596, 19.533], [4.315, 6.616, 21.636], [0.475, 0.313, 17.643], [5.956, 5.376, 19.837], [2.576, 0.464, 19.925], [7.714, 5.362, 18.116], [4.317, 4.09, 21.836], [4.317, 7.867, 23.224], [9.549, 8.026, 19.643], [6.089, 7.968, 19.917], [7.818, 2.62, 23.224], [6.139, 9.361, 18.409], [6.479, 1.689, 16.473], [4.318, 9.34, 21.837], [2.618, 5.435, 20.126], [2.654, 8.022, 17.084], [4.358, 6.86, 19.521], [9.569, 10.455, 22.124], [0.821, 9.341, 21.837], [2.568, 5.205, 22.123], [7.817, 4.091, 21.834], [9.606, 2.734, 19.752], [7.753, 0.256, 17.985], [5.1, 0.676, 17.714], [9.668, 4.878, 16.193], [9.56, 1.759, 15.5], [9.568, 1.323, 23.596], [0.816, 6.616, 21.639], [2.88, 2.858, 18.967], [0.555, 1.6, 16.356], [5.032, 1.777, 15.161], [2.588, 4.53, 18.606], [2.958, 9.769, 16.378], [3.856, 5.551, 17.968], [6.415, 4.146, 18.444], [2.78, 6.752, 15.634], [7.868, 2.873, 17.843], [0.484, 3.92, 12.023], [8.952, 0.104, 12.947], [10.351, 4.396, 14.227], [9.082, 0.12, 14.754], [9.681, 6.992, 15.619], [1.85, 6.547, 13.81], [2.79, 0.029, 13.489], [9.196, 9.22, 15.909], [4.206, 4.993, 15.68], [5.038, 3.98, 12.342]]}, "structure_after_r2SCAN": {"cell_angstrom": [10.5, 10.5, 29.0], "elements": "O O O O Si O O Si O O O Si O O Si O O Si O O O O O O O O O O Si O Si O Si O O Si O Si O O O O Si O Si O O Si O O Si Si Si O O Si O O O O O Si Si O Si Si O Si Si Si O O O O O O O O O O Hf Hf Hf Hf Hf O Hf O O Hf Hf O O O O O O O O Hf O O O Hf Hf O Hf O O Hf Hf O Hf O O Hf O O O O O O Hf O O Hf Hf Hf O O Hf Hf Hf O Hf O O O O O O O O O Ge O Ge O O Ge O O O O Ag Ge Ag Ag O O Ag O", "tags": "010000101011000010001100101101100111011101101010101010001111111000110110212121212221211122121222221122121221111222212111122112112111222211111221111111111111111111", "positions_angstrom": [[1.927, 1.31, 7.741], [8.422, 8.124, 12.378], [3.949, 4.829, 5.97], [0.362, 1.265, 5.62], [1.901, 1.433, 6.108], [4.692, 8.739, 5.486], [6.631, 6.285, 12.37], [2.369, 4.428, 6.1], [0.886, 1.478, 12.313], [0.579, 6.617, 7.544], [0.539, 2.614, 17.386], [5.495, 5.393, 11.644], [9.398, 4.539, 7.321], [5.057, 4.369, 8.17], [8.849, 8.543, 6.165], [2.846, 0.21, 5.594], [0.85, 9.333, 12.06], [0.757, 1.27, 8.857], [10.086, 7.746, 5.444], [2.122, 8.178, 5.965], [0.5, 10.541, 14.508], [1.09, 6.517, 11.847], [7.41, 8.107, 5.532], [7.438, 3.297, 8.546], [5.278, 2.65, 10.066], [5.612, 6.641, 6.779], [4.905, 7.846, 9.524], [2.488, 8.204, 10.286], [5.364, 5.053, 6.74], [9.091, 5.578, 11.791], [4.481, 2.686, 11.474], [6.166, 9.104, 7.604], [8.04, 3.655, 7.069], [2.898, 2.922, 11.312], [0.114, 5.158, 9.656], [8.933, 8.305, 9.363], [9.86, 1.13, 8.053], [1.222, 0.068, 13.036], [4.729, 1.212, 12.068], [0.749, 2.506, 9.863], [2.357, 2.89, 5.546], [8.553, 9.679, 10.21], [8.009, 6.752, 11.618], [6.804, 4.389, 6.258], [1.308, 2.678, 11.367], [1.598, 4.3, 7.555], [4.411, 8.967, 11.849], [5.981, 8.136, 6.296], [6.695, 10.112, 11.94], [1.528, 5.65, 5.345], [5.217, 10.309, 11.408], [9.491, 1.085, 6.466], [6.072, 3.786, 9.26], [8.904, 10.156, 6.014], [3.611, 9.394, 7.792], [0.962, 7.053, 6.026], [5.742, 3.619, 16.708], [10.461, 8.064, 9.825], [7.974, 7.154, 10.022], [1.092, 10.427, 9.717], [6.305, 4.99, 10.3], [8.213, 9.647, 11.826], [3.935, 7.79, 10.828], [8.875, 8.168, 7.74], [4.966, 9.235, 8.683], [0.256, 5.11, 8.059], [4.159, 6.308, 11.461], [0.134, 5.421, 11.263], [3.306, 9.262, 6.192], [1.1, 8.991, 10.49], [5.137, 10.415, 9.773], [8.444, 2.309, 6.246], [2.694, 6.489, 23.303], [2.063, 2.091, 15.342], [2.69, 1.24, 23.306], [4.732, 8.098, 17.565], [6.191, 8.93, 23.361], [7.241, 0.246, 14.991], [4.439, 1.28, 21.351], [7.831, 8.1, 17.691], [9.692, 5.118, 21.831], [4.442, 2.533, 22.935], [0.943, 7.782, 22.933], [9.703, 4.153, 17.756], [7.94, 7.782, 22.933], [6.147, 2.663, 19.33], [0.863, 6.787, 19.209], [9.755, 0.091, 19.591], [7.941, 1.282, 21.35], [0.942, 2.532, 22.934], [0.867, 1.383, 19.096], [2.692, 8.93, 23.365], [1.165, 5.14, 17.894], [0.943, 4.004, 21.545], [0.938, 1.281, 21.349], [2.692, 3.681, 23.363], [9.69, 6.486, 23.303], [7.939, 6.532, 21.348], [0.732, 7.916, 17.428], [3.508, 0.825, 14.959], [6.19, 6.489, 23.303], [9.692, 3.678, 23.356], [2.683, 7.734, 19.029], [2.694, 10.368, 21.836], [9.617, 9.228, 17.73], [6.191, 1.24, 23.306], [6.192, 5.118, 21.832], [6.104, 0.074, 19.742], [9.705, 5.404, 19.589], [7.957, 6.763, 19.245], [4.463, 1.369, 19.216], [7.941, 9.255, 21.545], [6.192, 10.369, 21.835], [9.692, 8.926, 23.356], [6.192, 3.68, 23.36], [8.086, 1.525, 19.267], [4.44, 6.53, 21.346], [0.584, 0.207, 17.363], [6.094, 5.297, 19.595], [2.707, 0.369, 19.634], [7.827, 5.294, 17.855], [4.441, 4.003, 21.546], [4.441, 7.78, 22.933], [9.672, 7.928, 19.407], [6.207, 7.886, 19.621], [7.942, 2.533, 22.934], [6.265, 9.291, 18.114], [6.597, 1.654, 16.215], [4.442, 9.253, 21.546], [2.722, 5.348, 19.837], [2.753, 8.132, 16.863], [4.481, 6.784, 19.229], [9.693, 10.368, 21.833], [0.946, 9.254, 21.547], [2.692, 5.118, 21.833], [7.941, 4.005, 21.544], [9.758, 2.638, 19.506], [7.886, 0.186, 17.745], [5.236, 0.645, 17.427], [9.736, 4.823, 15.955], [9.372, 1.624, 15.44], [9.692, 1.236, 23.306], [0.941, 6.529, 21.349], [2.928, 2.749, 18.692], [0.562, 1.422, 15.98], [5.14, 1.875, 14.931], [2.722, 4.438, 18.316], [3.054, 9.901, 16.189], [4.056, 5.401, 17.74], [6.525, 4.082, 18.198], [2.933, 6.827, 15.472], [7.967, 2.817, 17.636], [0.546, 3.971, 11.974], [9.028, 0.072, 12.864], [10.563, 4.305, 14.121], [8.969, 0.015, 14.652], [9.738, 6.925, 15.366], [1.863, 6.63, 13.738], [2.798, 0.051, 13.329], [9.291, 9.106, 15.704], [4.352, 5.014, 15.404], [5.039, 3.977, 12.337]]}, "run_times": ["melt and quench of 2 cells with the learned potential PET-MAD, 64 runs (162 atoms): 2,078 to 6,622 s each on 4 vCPUs (AMD EPYC, Intel Xeon).", "r²SCAN relaxation, 127 runs (162 atoms): 109 to 910 s each on 16 vCPUs (AMD EPYC, Intel Xeon).", "HSE06 single point, 3 runs (162 atoms): 580 to 706 s each on 16 vCPUs (AMD EPYC)."]}